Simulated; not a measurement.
{"formula": "PaHBr6", "space_group": "P-1", "property": "electric field gradients and quadrupole couplings", "method": {"name": "r²SCAN+rVV10", "program": "dft", "known_error": "In our tests on 74 crystals, 83 quadrupole couplings of various elements lay typically 10% from the measured ones, and within 25% four times in five, though small ones can be far off."}, "notes": ["The gradients are for atoms at rest. Vzz is the tensor's principal value of largest size. A coupling is the size of eQVzz/h, for the isotope's tabulated quadrupole moment Q (Stone, IAEA, INDC(NDS)-0833, 2021). A site's number counts its element's sites in the structure's order. The gradients are calculated with harder PAW data than usual, which can change the gradients at elements other than Pa by about a tenth.", "Spin–orbit coupling is left out, which can move the gradients at and beside Pa. In our tests it moved some heavy elements' by next to nothing, and Bi's in Bi₂Se₃ by over half.", "Our tests had no ²H.", "The remaining notes are on the crystal's structure and ground state.", "Few compounds of Pa have been made, so a missing competing phase is likelier than usual.", "Where empty 5f levels set the gap, that in r²SCAN+rVV10 can be far narrower than a hybrid functional's, and we haven't tested it against measurement.", "With spin–orbit coupling a gap in r²SCAN+rVV10 is usually too narrow, so it needn't be nearer the real one than the gap without."], "caution": "Some of these results are doubtful; see the notes after them.", "structure": {"cell": {"a": 6.769, "b": 6.909, "c": 7.349, "alpha": 86.94, "beta": 117.77, "gamma": 121.42}, "sites": [["Pa", "1a", 0, 0, 0], ["H", "1c", 0, 0.5, 0], ["Br", "2i", 0.1478, 0.4215, 0.2227], ["Br", "2i", 0.1496, 0.2316, 0.7385], ["Br", "2i", 0.4942, 0.1003, 0.2539]], "relaxed_in": "r²SCAN+rVV10", "starting_structure": "a calculated one from the Alexandria database"}, "values": {"sites": {"Pa": {"Vzz_1e21_V_per_m2": 26.0, "asymmetry": 0.12, "Vzz_axis": "towards a neighbouring Br"}, "H": {"Vzz_1e21_V_per_m2": 0.47, "asymmetry": 0.2, "isotope": "2H", "quadrupole_coupling_size_MHz": 0.033, "highest_NQR_line_MHz": 0.026}, "Br1": {"Vzz_1e21_V_per_m2": 26.2, "asymmetry": 0.84, "isotope": "79Br", "quadrupole_coupling_size_MHz": 195, "highest_NQR_line_MHz": 109}, "Br2": {"Vzz_1e21_V_per_m2": -7.23, "asymmetry": 1.0, "isotope": "79Br", "quadrupole_coupling_size_MHz": 54.0, "highest_NQR_line_MHz": 31.2}, "Br3": {"Vzz_1e21_V_per_m2": -7.24, "asymmetry": 0.91, "isotope": "79Br", "quadrupole_coupling_size_MHz": 54.0, "highest_NQR_line_MHz": 30.5}}}, "ground_state": {"method": "r²SCAN+rVV10", "program": "dft", "energy_above_hull_meV_per_atom": 13, "magnetic_order": "none"}, "notes_on_the_results": {"notes": ["Where the asymmetry is near 1, Vzz's sign and axis say little.", "The remaining notes are on the crystal's structure and ground state.", "The crystal's relaxation moved far from the starting structure."]}, "run_times": {"this_property": ["r²SCAN+rVV10 single point with electric field gradients (8 atoms, 180 k-points, 800 eV cutoff): 70 s on 16 vCPUs (Intel Xeon)."]}}